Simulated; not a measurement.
{"formula": "RhIrZnSi", "space_group": "F-43m", "property": "optical response and colour of a metal", "method": {"name": "r²SCAN", "program": "dft", "known_error": "In our tests on 21 metals, its reflectance near 633 nm missed the measured one by 4 percentage points in the median, but by 19 to 28 in copper, TiN and AuAl₂, and in an earlier test by 38 in VN."}, "notes": ["The spectrum is that of independent particles, without local fields or spin–orbit coupling. The free electrons' damping isn't calculated, but taken as 0.1 eV. The transitions between bands are smeared by 0.1 eV, and their lifetimes, which would smooth peaks and dips, are left out.", "A reflectance is a flat surface's at normal incidence, and the colour is that of its mirror reflection in daylight. They and ε are means over polarisations. The film is free-standing and has that mean ε, and the sunlight is AM1.5G. The sphere is far smaller than the wavelength, and a value for a range is a mean over photon energy.", "The lowest plasmon is taken as the first energy at which ε₁ rises through zero with an ε₂ under 2, or under 5 if that zero is sharp. The strongest peak of energy loss can lie far higher. Over 8 eV ε₁ often grazes zero, so the plasmon can be many eV wide, and another zero could have counted. Its energy hasn't been tested against measurement."], "structure": {"cell": {"a": 5.917}, "sites": [["Rh", "4a", 0, 0, 0], ["Ir", "4b", 0.5, 0.5, 0.5], ["Zn", "4c", 0.25, 0.25, 0.25], ["Si", "4d", 0.75, 0.75, 0.75]], "relaxed_in": "r²SCAN", "starting_structure": "a calculated one from the Alexandria database"}, "values": {"unscreened_plasma_energy_of_free_electrons_eV": 5.13, "lowest_plasmon_eV": 20.26, "interband_onset_eV": null, "reflectance_percent": {"450 nm": 47, "550 nm": 46, "633 nm": 47, "650 nm": 47}, "permittivity_at_633_nm": {"ε1": 3.5, "ε2": 16}, "interband_ε2": {"0.5 eV": 18, "0.75 eV": 22, "1 eV": 23, "1.25 eV": 22, "1.5 eV": 17, "2 eV": 16, "3 eV": 14, "5 eV": 7.4}, "colour_CIELAB": {"L*": 74, "a*": 1, "b*": -1, "C*": 1}, "sunlight_absorbed_by_an_opaque_piece_percent": 47, "daylight_through_a_10_nm_film_percent": 28, "absorption_of_a_small_sphere_in_water_um2_per_um3": {"400 to 700 nm": 15, "700 to 1350 nm": 7.0}, "mean_interband_ε2_from_800_to_2500_nm": 21}, "ground_state": {"method": "r²SCAN", "program": "dft", "energy_above_hull_meV_per_atom": 77, "magnetic_order": "none"}, "notes_on_the_results": {"notes": ["The mean ε₁ first rises through zero at 1.55 eV, but with an ε₂ of 17 that is too damped to count as a plasmon. The lowest zero that is sharp, or has little loss, is the plasmon at 20.26 eV.", "Up to 8 eV, the mean ε₂ of the transitions between bands has a local peak of 23 at 0.9 eV. It is already over 1 at 0.3 eV, the lowest energy that is looked at, so no onset is given. A clear window, in which it stays under 1 just above the plasmon, is looked for only where the plasmon lies under 5 eV.", "The absorption of a small sphere of it in water has no strong, clear peak between 0.5 and 5 eV, but rises to 50 μm² per μm³ by 5 eV. The sphere's plasmon needs ε₁ near −3.5 and a small ε₂."]}, "run_times": {"this_property": ["r²SCAN single point with independent-particle optics (4 atoms, 11×11×11 k-mesh, 54 bands, k·p interpolation between the k-points): 38 s on 4 vCPUs (Intel Xeon)."]}}